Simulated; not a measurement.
{"formula": "Ca2Au3ZnGe4", "space_group": "P-4m2", "property": "orbital make-up of the electronic states", "method": {"name": "r²SCAN, with Löwdin's projections of the states", "program": "our DFT code", "known_error": "In our tests on 61 crystals, our DFT code and VASP agreed within 0.05 eV on a centre and 1 point on a share nine times in ten, but another choice of orbitals often changes a share by 10 to 60% of itself, and typically moves a centre by 0.1 eV, or by 0.3 for an early metal's d and 0.7 for a metal's p."}, "notes": ["Our DFT code projects the states on free atoms' orbitals, made orthogonal by Löwdin's method, and our own script averages over energy, so counts and shares are approximate.", "A shell's centre is the mean energy of the middle 80% of its filled states, over all its element's atoms, and its marks are the means around their 10% and 90% points. Its count includes its share of the bonds, so a formally empty shell has one too.", "In our tests against measurement (in arXiv:1505.05245 and arXiv:2007.11150), r²SCAN put the d states of Zn and Cd 1.6 to 3.2 eV too high.", "Energies are from the Fermi level, and states are counted down to −12 eV, or −17 for Zn 3d, Ge 4s and Ge 4p. A shell may have gaps between its marks, so its centre is a mean and needn't be a level. Weight in a distant band can pull a mark far out, and the centre too.", "Densities of states are of both spins, and are converged to about 5%, except beside narrow peaks and in dips. Those at the Fermi level are averaged over about 0.1 eV, so beside a steep edge they take in its tail.", "The rest of the states lies in shells that aren't named, such as most elements' outer s, or in no orbital, as between the atoms. Most metals' empty p shells aren't projected on, so their neighbours' counts and shares take in part of that weight.", "The empty d shell of Ca is projected on for the shares, and not for the counts.", "The d shell of Ca is wide enough to take in part of the neighbours' states, so its weight at the Fermi level can be too high.", "These states are calculated without spin–orbit coupling, which would split Au 5d."], "values": {"filled_shells": {"Au 5d": {"electrons_per_atom": 9.6, "centre_eV": -5.3, "lower_mark_eV": -6.5, "upper_mark_eV": -3.5}, "Zn 3d": {"electrons_per_atom": 10.0, "centre_eV": -7.59, "lower_mark_eV": -7.7, "upper_mark_eV": -7.2}, "Ge 4s": {"electrons_per_atom": 1.7, "centre_eV": -8.58, "lower_mark_eV": -11.1, "upper_mark_eV": -2.5}, "Ge 4p": {"electrons_per_atom": 3.3, "centre_eV": -3.29, "lower_mark_eV": -7.0, "upper_mark_eV": -0.6}}, "states_at_the_fermi_level_per_eV_per_atom": 0.31, "mean_states_per_eV_per_atom_in_ranges_from_the_fermi_level": {"−1.5 to 0 eV": 0.42, "−0.3 to 0 eV": 0.3, "0 to 0.3 eV": 0.26, "0 to 1.5 eV": 0.22}, "shares_at_the_fermi_level_percent": {"Ge 4p": 57, "Ca 3d": 12, "Au 5d": 11, "Ge 4s": 7, "the rest": 13}, "states_at_the_fermi_level_per_eV_per_atom_of_its_element": {"Ca 3d": 0.19, "Au 5d": 0.11, "Zn 3d": 0.013, "Ge 4s": 0.051, "Ge 4p": 0.44}}, "structure": {"cell": {"a": 4.224, "c": 11.231}, "sites": [["Ca", "2g", 0, 0.5, 0.24], ["Au", "1a", 0, 0, 0], ["Au", "2g", 0, 0.5, 0.6432], ["Zn", "1b", 0.5, 0.5, 0], ["Ge", "1c", 0.5, 0.5, 0.5], ["Ge", "1d", 0, 0, 0.5], ["Ge", "2g", 0, 0.5, 0.8646]], "relaxed_in": "r²SCAN", "starting_structure": "a calculated one from the Alexandria database"}, "ground_state": {"method": "r²SCAN", "program": "our DFT code", "energy_above_hull_meV_per_atom": 63, "magnetic_order": "none"}, "notes_on_the_results": {"notes": ["Within 1.5 eV of the Fermi level the density of states, per eV and atom and averaged over about 0.1 eV, is highest (0.52) at −1.30 eV. Within 1.5 eV of the Fermi level it is lowest (0.14) at +1.10 eV."]}, "run_times": {"this_property": ["Our DFT code, r²SCAN single point with density of states, 2 runs (10 atoms, 324 k-points, 1,536-point k-mesh for the density of states): 35 to 37 s each on 16 vCPUs (AMD EPYC).", "Of these, the runs added for the analysis of the shells (methods run: r²SCAN) used 9.3 vCPU-minutes.", "Of these, the runs added for the analysis of the Fermi level (methods run: r²SCAN) used 9.9 vCPU-minutes.", "A calculation may also rest on runs that weren't added for it."]}}